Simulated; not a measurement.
{"formula": "ScCrRh4In2", "space_group": "P4/mmm", "property": "altermagnetism and spin splitting", "method": {"name": "r²SCAN", "program": "dft", "known_error": "Its classing of a given order agreed with a second analysis for all 137 antiferromagnets in our tests, so it is as sure as the calculated order and structure."}, "notes": ["In the calculated order, spins are opposed in half of the Cr–Cr pairs at 4.48 Å and in all at 6.29 Å. The real crystal's pattern can be another.", "The remaining notes are on the crystal's structure and ground state.", "r²SCAN puts the magnetic metals Cr, Fe and Co too low in energy beside many of their compounds, so one that has been made can seem unstable, most of all where that element is among its competing phases.", "r²SCAN can give a metal moments that are too large, or that the real one lacks, and can choose the wrong order."], "values": {"is_altermagnet": false, "largest_spin_moment_within_a_sphere_μB": 3.21}, "structure": {"cell": {"a": 4.476, "c": 6.292}, "sites": [["Sc", "1a", 0, 0, 0], ["Cr", "1d", 0.5, 0.5, 0.5], ["Rh", "4i", 0, 0.5, 0.2576], ["In", "1b", 0, 0, 0.5], ["In", "1c", 0.5, 0.5, 0]], "relaxed_in": "r²SCAN", "starting_structure": "a calculated one from the Open Quantum Materials Database"}, "ground_state": {"method": "r²SCAN", "program": "dft", "energy_above_hull_meV_per_atom": 3, "magnetic_order": "antiferromagnetic"}, "notes_on_the_results": {"notes": ["It isn't an altermagnet, since a translation takes one spin's atoms to the other's, which makes the two spins' bands the same at every k-point. None of the orders that were searched is one."]}}